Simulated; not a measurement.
{"reaction": "PbF4 → PbF3 + F", "what": "Loss of F from lead tetrafluoride as a radical, in the gas", "about": "Each species is calculated as one uncharged molecule in vacuum, in its lowest form found, whatever its form in a real solid, liquid or vapour. Molecules are chosen to fill series, and some have never been made.", "series": ["Loss of F from MF4 as a radical, in the gas", "Loss of X from PbX4 as a radical, in the gas", "Loss of F from PbFₙ as a radical, in the gas"], "method": {"program": "The DFT code, in Gaussian basis sets, with all electrons and scalar relativity (X2C).", "structures": "Shapes, conformers and spins were searched with the learned potential OrbMol-v2. The lowest few of each spin were then relaxed in PBE0-D3(BJ), which also gave the harmonic vibrations. That used x2c-TZVPPall on C and H, and the energies' basis on other atoms.", "energies": "Single points on those structures, each with a search for lower electronic states, in x2c-TZVPPall (quadruple zeta from K on) with added diffuse functions, and with no counterpoise correction. Open shells are unrestricted, and so is a singlet where that lowers it. Each species has the spin that is lowest in ωB97M-V, which is the main method. ωB97M(2) is a double hybrid.", "CCSD(T)": "On restricted Hartree–Fock orbitals, in x2c-TZVPPall, plus MP2's change on going to x2c-QZVPPall with added diffuse functions. Hf to Hg instead have cc-pwCVTZ-PP and cc-pwCVQZ-PP, with core potentials. The valence is correlated, with any shells just under it, and the rest is frozen. It isn't extrapolated to a complete basis.", "thermal_terms": "An ideal gas at 1 bar, of rigid rotors with PBE0-D3(BJ)'s unscaled harmonic vibrations. The entropy of modes under about 100 cm⁻¹ is damped by Grimme's formula. Only one conformer counts, so entropies and free energies of floppy molecules are rough. All the methods share these terms, and the spin–orbit shift.", "charges_and_bond_orders": "Intrinsic charges and spin populations come from the DFT code's own form of intrinsic atomic orbitals, and bond orders are Wiberg–Mayer indices in similar orbitals.", "spin_orbit_coupling": "Its shift is that of self-consistent two-component PBE0, in a triple-zeta basis with spin–orbit core potentials on heavy atoms. A light degenerate radical has its first-order lowering instead, and a free F, Cl or Br atom has its hydride's shift plus that lowering (an atom's from the DFT code's built-in PBE atom)."}, "check_against_measurements": "On 36 measured main-group bond enthalpies (nearly all to H, halogens or alkyls, and none of them to Ga or In), ωB97M-V is off by a mean of 10 kJ/mol (3.1%), and passes the marks that were set beforehand. Its changes between like molecules are 18% off, and 40 of the 40 clear ones have the right sign. The other methods' mean errors are PBE0-D3(BJ) 4.7% on 39, r²SCAN-D4 5.4% on 39, ωB97M(2) 3.3%, CCSD(T) 3.3% on 38. Cases that the two ωB97M functionals were probably fitted to don't count for those.", "check_of_the_search": "Of 139 random reactions that were searched again, with 2.5 times the effort and other random starts, 0 of 263 species and 2 of 32 saddles came out over 4 kJ/mol lower. The largest fall in a barrier was 41 kJ/mol (13%). The reaction enthalpies moved by a mean of 0.1 kJ/mol (0.04%). That leaves out 1 whose repeat hadn't ended.", "products_less_reactants": {"enthalpy_at_298_K_kJ_per_mol": {"ωB97M-V": 302.2, "PBE0-D3(BJ)": 285.2, "r²SCAN-D4": 291.2, "ωB97M(2)": 310.6, "CCSD(T)": 307.0}, "agreement": "The 5 values agree on its sign. They span 25 kJ/mol, or 8% of ωB97M-V's.", "its_parts_kJ_per_mol": {"ωB97M-V electronic energy": 307.6, "spin–orbit shift": -1.6, "PBE0-D3(BJ) zero-point energy": -6.7, "heating to 298 K": 3.0}, "PBE0-D3(BJ)_entropy_at_298_K_J_per_mol_K": 149, "ωB97M-V_Gibbs_energy_at_1_bar_kJ_per_mol": {"298 K": 258, "500 K": 227, "700 K": 197}, "D3(BJ)_dispersion's_part_of_PBE0's_value_kJ_per_mol": 1.7}, "the_broken_bond_in_PBE0-D3(BJ)": {"ligand": "F", "distances_Å": {"Pb–F": 1.972}, "bond_order": 0.66, "relaxed_force_constant_N_per_m": 367, "ligand's_intrinsic_charge_e": -0.52, "ligand's_Bader_charge_e": -0.6, "electronic_energy_to_part_the_unrelaxed_fragments_kJ_per_mol": 298, "their_relaxation_afterwards_kJ_per_mol": {"the rest": -9, "the ligand": 0}}, "ceilings_on_the_rate": {"method": "A rough ceiling, as no path was searched: the equilibrium constant, times the rate at which the two products would rejoin if every collision of hard spheres 5 Å across did so, and at most kT/h. A barrier to rejoining, a change of spin or the need to line up makes the real rate lower, perhaps by powers of ten. It's the forward rate alone, in the high-pressure limit, so a small molecule at a reactor's pressure can be far slower, and a surface far faster. The rates aren't checked against measurements, and an error of 10 kJ/mol changes one 8-fold at 300 °C. The methods share their entropies, whose error can be tenfold too, and isn't in the spread.", "200 °C": {"log10_of_the_rate_per_s": {"ωB97M-V": -15.6, "PBE0-D3(BJ)": -13.7, "r²SCAN-D4": -14.4, "ωB97M(2)": -16.5, "CCSD(T)": -16.1}, "spread_across_methods_in_powers_of_ten": 2.8, "in_ωB97M-V": {"set_by": "the products' parting", "ΔH_kJ_per_mol": 303, "log10_of_the_prefactor_of_exp(−ΔH/RT)_per_s": 17.8}}, "300 °C": {"log10_of_the_rate_per_s": {"ωB97M-V": -9.8, "PBE0-D3(BJ)": -8.2, "r²SCAN-D4": -8.8, "ωB97M(2)": -10.5, "CCSD(T)": -10.2}, "spread_across_methods_in_powers_of_ten": 2.3, "in_ωB97M-V": {"set_by": "the products' parting", "ΔH_kJ_per_mol": 303, "log10_of_the_prefactor_of_exp(−ΔH/RT)_per_s": 17.8}}, "400 °C": {"log10_of_the_rate_per_s": {"ωB97M-V": -5.7, "PBE0-D3(BJ)": -4.4, "r²SCAN-D4": -4.8, "ωB97M(2)": -6.3, "CCSD(T)": -6.1}, "spread_across_methods_in_powers_of_ten": 2.0, "in_ωB97M-V": {"set_by": "the products' parting", "ΔH_kJ_per_mol": 303, "log10_of_the_prefactor_of_exp(−ΔH/RT)_per_s": 17.8}}}, "species": [{"species": "PbF4", "name": "lead tetrafluoride", "formula": "F4Pb", "spin": "singlet", "starts_relaxed": {"by the learned potential": 16, "by DFT, until clearly higher": 3}, "in_PBE0-D3(BJ)": {"bonds_to_the_centre": [{"ligand": "F", "count": 4, "distances_Å": {"Pb–F": 1.972}, "bond_order": 0.66, "relaxed_force_constant_N_per_m": 367, "ligand's_intrinsic_charge_e": -0.52}], "angles_degrees": {"F–Pb–F": [109, 110]}, "centre's_charge_e": {"intrinsic": 2.1, "Bader": 2.42}, "dipole_moment_D": 0.02, "highest_filled_level_eV": -12.15, "orbital_gap_eV": 6.68, "zero_point_energy_kJ_per_mol": 18.0, "entropy_at_298_K_J_per_mol_K": 342, "strongest_harmonic_infrared_bands_[cm⁻¹,km/mol]": [[138, 106], [601, 234]], "atoms_Å": "Pb 0.000 0.000 0.000; F -0.280 -1.390 -1.371; F -1.731 0.818 0.473; F 0.801 -0.810 1.610; F 1.210 1.387 -0.707"}}, {"species": "PbF3", "name": "lead trifluoride", "formula": "F3Pb", "spin": "doublet", "⟨S²⟩_in_ωB97M-V": 0.761, "starts_relaxed": {"by the learned potential": 16, "by DFT, until clearly higher": 3}, "in_PBE0-D3(BJ)": {"bonds_to_the_centre": [{"ligand": "F", "count": 3, "distances_Å": {"Pb–F": 2.026}, "bond_order": 0.65, "relaxed_force_constant_N_per_m": 264, "ligand's_intrinsic_charge_e": -0.53}], "angles_degrees": {"F–Pb–F": [108]}, "centre's_charge_e": {"intrinsic": 1.59, "Bader": 1.85}, "centre's_intrinsic_spin_population": 0.45, "dipole_moment_D": 3.38, "highest_filled_level_eV": -9.4, "orbital_gap_eV": 2.94, "zero_point_energy_kJ_per_mol": 11.3, "entropy_at_298_K_J_per_mol_K": 332, "strongest_harmonic_infrared_bands_[cm⁻¹,km/mol]": [[108, 21], [120, 20], [516, 90], [518, 72]], "atoms_Å": "Pb 0.000 0.000 0.000; F 0.005 -1.837 -0.855; F -1.930 0.588 0.185; F 0.911 1.275 -1.283"}}, {"species": "F", "name": "fluorine atom", "formula": "F", "smiles": "[F]", "spin": "doublet", "⟨S²⟩_in_ωB97M-V": 0.752}], "run_times": ["search over shapes, conformers and spins, with the learned potential OrbMol-v2, 2 runs (4 to 5 atoms): 14 to 16 s each on 4 vCPUs (AMD EPYC).", "PBE0-D3(BJ) relaxations and vibrations, in the DFT code, 3 runs (1 to 5 atoms): 4 to 360 s each on 4 vCPUs (AMD EPYC).", "single points in four functionals, with PBE0's charges and bond orders, in the DFT code, 3 runs (1 to 5 atoms): 3 to 87 s each on 4 vCPUs (AMD EPYC).", "PBE0 single points without and with spin–orbit coupling, in the DFT code, 3 runs (2 to 5 atoms): 3 to 27 s each on 4 vCPUs (AMD EPYC).", "CCSD(T) in a triple-zeta basis, and MP2 in a quadruple-zeta one, in the DFT code, 2 runs (4 to 5 atoms): 44 to 63 s each on 8 vCPUs (AMD EPYC).", "CCSD(T) in a triple-zeta basis, and MP2 in a quadruple-zeta one, in the DFT code (1 atoms): 4 s on 4 vCPUs (AMD EPYC).", "PBE0-D3(BJ) single points of the two unrelaxed fragments, in the DFT code (4 atoms): 10 s on 4 vCPUs (AMD EPYC)."]}